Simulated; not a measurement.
{"formula": "KCa(NH2)3", "space_group": "P2_1/c", "property": "elastic stiffness", "method": {"name": "r²SCAN, from the stresses under strains of about 1% with the atoms relaxed, at 0 K", "program": "dft", "known_error": "In our tests of r²SCAN on semiconductors and insulators without moments, the bulk modulus was typically 6% from the measured one (167 crystals), and the shear modulus 4%, mostly too high (57)."}, "notes": ["The constants are the independent ones, in Voigt's notation, with x along a and y in the plane of a and b.", "The first three moduli are a polycrystal's, as Hill's means of Reuss's and Voigt's bounds, and they give the sound speeds and the Debye temperature. The hydrostatic bulk modulus is a single crystal's, in the limit of zero pressure. The minimum conductivity is Cahill's estimate of what vibrations alone would carry in the same solid fully disordered, at high temperature, and isn't the crystal's.", "An elastically stable crystal can still have unstable vibrations.", "The remaining notes are on the crystal's structure and ground state.", "The gap in r²SCAN is typically 20 to 30% too narrow, by our tests."], "caution": "Some of these results are doubtful; see the notes after them.", "structure": {"cell": {"a": 6.638, "b": 11.503, "c": 6.643, "beta": 107.51}, "sites": [["K", "4e", 0.2485, 0.088, 0.1132], ["Ca", "4e", 0.3389, 0.7382, 0.5857], ["N", "4e", 0.0917, 0.6644, 0.7643], ["N", "4e", 0.303, 0.5895, 0.3132], ["N", "4e", 0.4011, 0.1711, 0.567], ["H", "4e", 0.0557, 0.5921, 0.8355], ["H", "4e", 0.0462, 0.2106, 0.7732], ["H", "4e", 0.1453, 0.5902, 0.2318], ["H", "4e", 0.2477, 0.1626, 0.5658], ["H", "4e", 0.3457, 0.5088, 0.2773], ["H", "4e", 0.4468, 0.0863, 0.5638]], "relaxed_in": "r²SCAN", "starting_structure": "a calculated one from the Materials Project"}, "values": {"bulk_modulus_GPa": 18.2, "shear_modulus_GPa": 10.5, "young_modulus_GPa": 26.4, "poisson_ratio": 0.26, "elastically_stable": true, "elastic_constants_GPa": {"C11": 20.9, "C12": 8.0, "C13": 14.8, "C22": 27.2, "C23": 13.7, "C33": 67.7, "C44": 10.0, "C55": 12.5, "C66": 8.4, "C15": -2.5, "C25": -0.4, "C35": -6.8, "C46": -2.4}, "density_g_per_cm3": 1.75, "hydrostatic_bulk_modulus_GPa": 15.4, "bulk_modulus_bounds_GPa": [15.4, 21.0], "shear_modulus_bounds_GPa": [9.5, 11.5], "universal_anisotropy_index": 1.4, "bulk_over_shear_modulus": 1.73, "young_moduli_along_x_y_z_GPa": [16.5, 22.9, 52.3], "linear_compressibilities_along_x_y_z_per_TPa": [37.8, 24.5, 2.51], "longitudinal_sound_speed_km_per_s": 4.29, "transverse_sound_speed_km_per_s": 2.45, "mean_sound_speed_km_per_s": 2.72, "debye_temperature_K": 365, "minimum_lattice_thermal_conductivity_W_per_m_K": 1.0}, "measured": ["Measured: density 1.7 g/cm³ (single crystal, measured density)."], "ground_state": {"method": "r²SCAN", "program": "dft", "energy_above_hull_meV_per_atom": 0, "magnetic_order": "none"}, "notes_on_the_results": {"notes": ["The crystal is so anisotropic that its polycrystal's bulk modulus, and what follows from that, is only a rough guide."]}, "run_times": {"this_property": ["r²SCAN relaxation in a fixed cell for the elastic constants, 9 runs (44 atoms, 48 k-points): from 14 s (1 step) to 42 s (7 steps) on 16 vCPUs (AMD EPYC), summing to 4.6 min."]}}